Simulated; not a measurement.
{"material": "amorphous Si₄₆Te₅₄", "family": "selector and phase-change alloys", "design": {"base": "Te", "second": "Si", "second_percent": 46, "third": null, "third_percent": 0, "fourth": null, "fourth_percent": 0}, "nominal_atomic_percent": {"Si": 46.0, "Te": 54.0}, "method": "One cell of this glass, which learned potentials quenched from the melt and DFT then relaxed. One cell's values scatter about the glass's. The melts were cooled under a load, which was chosen to bring six trial glasses near their measured densities. So fast a quench leaves more disorder than a real glass has, and the composition may really crystallise or unmix. VASP then calculated the cells in r²SCAN+rVV10 at one k-point, without spin. A learned potential proposes how the ions follow a strain or a field, and directions in which it slides are pinned. That can leave one cell's modulus a fifth too high. The moduli are Voigt's averages, an upper bound. Neighbours are counted within 0.4 Å of the sum of their covalent radii but not across four-membered rings, and their means are over the atoms. The mean bond length averages each kind of bond's median. The formation energy is from the elements' crystals and molecules, with no correction. The electrons' responses are plain r²SCAN's. The spectrum is of independent electrons on a finer mesh, with the empty bands raised by HSE06's shift. Tauc's line is fitted where α is 100,000 to 400,000 per cm. The index is at 1550 nm, from that spectrum alone. The index leaves out the defects' absorption, below the Tauc gap or under 0.25 eV in r²SCAN. A nearly gapless cell's index can be a fifth from the others'.", "check_against_measurements": {"summary": "Against measurements on chalcogenide films and glasses, this method's mean error, and its root-mean-square error in a change, were: density 3% low and 4% (32 cases, and 1 with no value); Young's modulus 14% low and 20% (32 cases); index 7% high and 11% (18 cases); dielectric constant κ 4% high and 24% (8 cases, and 2 with no value); Tauc gap 22% low and 29% (27 cases). Over amorphous materials of all sorts, they were 1% high and 2% for 50 bond lengths, and 1% high and 13% for 53 coordination numbers. Between like materials the Tauc gap did no better than predicting no change. There were too few cases to judge dielectric constant κ. No formation energy or thermal conductivity was compared.", "properties": {"density": {"bar": "met", "least_change_taken_as_resolved": "10%"}, "Young's modulus": {"bar": "missed, with an error in a change of 20%, against a bar of 13% and 44% for predicting no change", "least_change_taken_as_resolved": "22%"}, "refractive index": {"bar": "missed, with an error in a change of 11%, against a bar of 3.5% and 22% for predicting no change", "least_change_taken_as_resolved": "13%"}, "mean bond length": {"bar": "missed, with an error in a change of 2.7% among films, against a bar of 2% and 22% for predicting no change", "least_change_taken_as_resolved": "4%"}, "mean coordination number": {"bar": "missed, with an error in a change of 13% (15% among films), against a bar of 10% and 69% for predicting no change", "least_change_taken_as_resolved": "17%"}}, "failed": {"Tauc gap, between like materials": "an error in a change of 29%, against a bar of 9% and 24% for predicting no change"}}, "atoms_in_the_cell": {"Si": 46, "Te": 54}, "density_g_per_cm3": 4.244, "youngs_modulus_gpa": 29.621, "mean_coordination": 2.94, "mean_bond_length_angstrom": 2.492, "formation_energy_ev_per_atom": 0.048, "static_dielectric_constant": 11.896, "refractive_index": 3.168, "tauc_gap_ev": 1.061, "bulk_modulus_gpa": 22.044, "shear_modulus_gpa": 11.607, "electronic_dielectric_constant": 9.179, "hse06_gap_between_levels_at_gamma_ev": 1.182, "failures": [], "structure_from_the_learned_potential": {"cubic_cell_side_angstrom": 14.739, "positions_angstrom": {"Si": [[5.378, 11.945, 14.165], [13.314, 4.975, 2.474], [6.283, 12.511, 5.922], [5.43, 8.547, 0.973], [6.738, 2.126, 4.323], [13.343, 11.123, 4.491], [4.198, 8.911, 11.605], [6.079, 10.047, 8.881], [3.954, 12.37, 5.894], [9.184, 0.987, 1.205], [3.414, 2.512, 8.829], [14.233, 8.934, 4.345], [2.18, 6.756, 2.253], [3.775, 6.92, 0.451], [12.134, 7.595, 10.536], [8.693, 0.575, 7.13], [4.971, 12.02, 9.551], [9.767, 12.936, 4.072], [5.208, 1.295, 5.909], [10.106, 3.161, 1.311], [4.483, 3.34, 6.936], [6.119, 14.068, 9.447], [13.77, 9.822, 8.027], [3.921, 2.937, 1.909], [12.389, 12.964, 1.393], [9.365, 0.912, 9.352], [7.822, 6.146, 1.695], [13.497, 10.778, 12.043], [13.544, 13.254, 14.092], [12.433, 2.982, 1.608], [0.801, 4.878, 1.784], [13.29, 4.206, 9.36], [7.135, 1.671, 2.057], [13.774, 2.47, 14.437], [6.856, 4.042, 1.162], [13.146, 2.125, 10.518], [10.779, 14.41, 2.443], [11.064, 10.945, 3.769], [4.984, 0.854, 1.528], [6.525, 14.51, 7.166], [1.306, 1.626, 8.268], [6.433, 8.308, 11.961], [7.102, 8.899, 14.096], [4.882, 5.799, 9.643], [3.472, 14.564, 5.255], [12.354, 7.599, 3.852]], "Te": [[9.432, 4.863, 3.132], [11.435, 9.202, 8.717], [12.206, 1.449, 3.609], [12.174, 8.754, 12.769], [8.816, 3.891, 13.908], [1.58, 2.658, 2.7], [0.867, 8.919, 2.161], [11.858, 0.633, 8.968], [4.599, 1.051, 10.564], [4.008, 8.291, 9.073], [12.792, 5.346, 4.914], [10.302, 5.885, 10.783], [9.061, 7.36, 14.556], [6.675, 7.913, 3.076], [8.738, 2.713, 5.766], [2.881, 12.145, 8.21], [0.385, 10.281, 10.161], [3.48, 14.007, 2.776], [5.392, 4.223, 3.621], [2.493, 4.726, 6.109], [11.958, 2.185, 12.728], [7.996, 9.294, 10.283], [0.365, 11.278, 13.928], [11.191, 10.736, 1.243], [6.343, 5.829, 11.734], [11.072, 4.832, 8.365], [3.927, 11.469, 11.88], [7.804, 11.336, 14.064], [0.481, 0.388, 14.446], [14.425, 12.777, 2.933], [14.35, 6.36, 10.219], [13.726, 12.017, 6.82], [0.321, 8.133, 6.637], [14.417, 3.302, 7.315], [10.278, 8.74, 4.76], [8.466, 1.166, 13.391], [2.847, 4.465, 10.34], [0.616, 0.871, 10.591], [12.309, 7.001, 1.39], [6.309, 4.891, 7.774], [7.216, 10.27, 6.67], [1.128, 0.397, 6.027], [8.379, 13.512, 10.433], [7.253, 12.8, 3.564], [8.343, 2.782, 10.489], [0.412, 4.591, 14.009], [12.156, 12.948, 12.011], [4.776, 14.41, 13.981], [2.502, 7.707, 13.073], [2.875, 10.654, 4.562], [4.163, 10.729, 1.287], [3.195, 6.98, 4.585], [4.529, 4.389, 14.573], [10.346, 13.522, 6.426]]}}, "structure_relaxed_by_dft": {"cubic_cell_side_angstrom": 14.738, "positions_angstrom": {"Si": [[5.307, 12.049, 14.106], [13.291, 4.875, 2.441], [6.337, 12.529, 6.007], [5.33, 8.55, 1.012], [6.787, 2.151, 4.372], [13.292, 11.121, 4.483], [3.755, 8.959, 11.403], [6.031, 9.941, 8.776], [3.993, 12.377, 6.03], [9.168, 0.982, 1.264], [3.515, 2.476, 8.872], [14.203, 8.941, 4.355], [2.106, 6.681, 2.286], [3.669, 6.931, 0.499], [12.058, 7.589, 10.474], [8.749, 0.591, 7.153], [5.004, 11.936, 9.571], [9.749, 12.904, 4.077], [5.287, 1.279, 5.951], [10.089, 3.141, 1.325], [4.598, 3.29, 6.991], [6.213, 13.974, 9.466], [13.695, 9.826, 7.998], [3.932, 2.972, 1.954], [12.335, 12.933, 1.359], [9.492, 0.894, 9.359], [7.788, 6.192, 1.661], [13.463, 10.76, 11.972], [13.504, 13.247, 14.069], [12.393, 2.891, 1.59], [0.773, 4.798, 1.762], [13.335, 4.237, 9.388], [7.137, 1.677, 2.118], [13.713, 2.376, 14.428], [6.834, 4.057, 1.257], [13.213, 2.139, 10.502], [10.746, 14.362, 2.433], [11.027, 10.904, 3.773], [4.986, 0.884, 1.628], [6.593, 14.517, 7.21], [1.395, 1.636, 8.303], [6.009, 8.476, 11.983], [6.921, 8.926, 14.078], [5.006, 5.864, 9.485], [3.553, 14.561, 5.319], [12.373, 7.576, 3.799]], "Te": [[9.408, 4.886, 3.102], [11.363, 9.217, 8.667], [12.184, 1.378, 3.61], [12.04, 8.795, 12.682], [8.81, 3.854, 13.931], [1.604, 2.628, 2.727], [0.906, 8.917, 2.232], [11.968, 0.702, 8.846], [4.824, 1.092, 10.576], [4.424, 8.029, 8.153], [12.824, 5.323, 4.874], [10.25, 5.86, 10.707], [8.932, 7.415, 14.47], [6.641, 7.942, 3.092], [8.841, 2.697, 5.757], [2.937, 12.634, 8.346], [0.35, 10.185, 10.105], [3.487, 14.012, 2.858], [5.442, 4.276, 3.655], [2.585, 4.697, 6.136], [11.943, 2.087, 12.67], [7.771, 9.513, 10.499], [0.283, 11.235, 13.911], [11.172, 10.686, 1.249], [6.283, 5.991, 11.692], [11.136, 4.822, 8.321], [3.913, 11.571, 11.927], [7.722, 11.364, 14.161], [0.465, 0.334, 14.493], [14.39, 12.742, 2.885], [14.325, 6.415, 10.248], [13.726, 12.023, 6.798], [0.205, 8.085, 6.628], [14.52, 3.339, 7.363], [10.261, 8.669, 4.698], [8.525, 1.099, 13.424], [2.965, 4.512, 10.265], [0.691, 0.918, 10.641], [12.358, 6.919, 1.335], [6.544, 4.582, 7.904], [7.53, 10.483, 6.833], [1.197, 0.419, 6.051], [8.509, 13.521, 10.459], [7.228, 12.839, 3.611], [8.569, 2.759, 10.604], [0.346, 4.497, 13.995], [12.178, 12.964, 11.942], [4.626, 14.512, 14.086], [2.382, 7.675, 13.203], [2.917, 10.679, 4.674], [4.059, 10.74, 1.164], [3.092, 6.957, 4.602], [4.499, 4.426, 14.609], [10.377, 13.522, 6.417]]}}, "run_times": ["melt and quench on a learned NEP in LAMMPS, and an anneal on PET-MAD-S 1.6, 6 runs (100 atoms): 651 to 715 s each on 4 vCPUs (Intel Xeon).", "r²SCAN+rVV10 relaxation in VASP, 6 runs (100 atoms): 389 to 1,992 s each on 16 vCPUs (AMD EPYC, Intel Xeon).", "r²SCAN response to a field in VASP, 4 runs (100 atoms): 1,094 to 2,635 s each on 16 vCPUs (AMD EPYC, Intel Xeon).", "r²SCAN+rVV10 force constants in VASP, 4 runs (100 atoms): 383 to 537 s each on 16 vCPUs (AMD EPYC, Intel Xeon).", "r²SCAN+rVV10 elastic constants in VASP, 6 runs (100 atoms): 752 to 1,426 s each on 16 vCPUs (AMD EPYC, Intel Xeon).", "HSE06 levels in VASP, 4 runs (100 atoms): 165 to 295 s each on 16 vCPUs (AMD EPYC, Intel Xeon).", "r²SCAN optical spectrum in VASP, 4 runs (100 atoms): 347 to 749 s each on 16 vCPUs (AMD EPYC, Intel Xeon)."]}